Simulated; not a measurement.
{"material": "amorphous Ti₀.₈Ca₀.₂O₁.₈ on GaN", "family": "amorphous insulators on GaN and silicon carbide", "design": {"channel": "GaN", "host": "Ti", "guest": "Ca", "share": 0.2, "nitrogen": 0}, "what": "one periodic stack of amorphous Ti₀.₈Ca₀.₂O₁.₈ and GaN(0001), with two interfaces", "formula": "Ca8Ga120Ti32H18N120O81", "method": "Quenched from the melt with the learned potential PET-MAD, and partly relaxed in r²SCAN with the channel's inner planes held. The barriers use this stack's line-up, HSE06 edges for the channel, and dielectric-dependent PBE0 edges for the vibrating glass. The channel is two mirrored halves, whose backs are capped with hydrogen and face each other across a gap.", "check_against_measurements": {"summary": "Barriers for holes were compared with 18 photoemission values from three groups, mostly of simple oxides on GaN. A change of insulator within one group's values was 0.63 eV off, against 1.03 eV for predicting no change, but among the metal oxides alone it was hardly better than predicting no change. Barriers for electrons failed the same check (1.6 eV off, no better than no change), and oxynitrides, the interface's own dipole and the other properties are unchecked.", "properties": {"barrier for holes": {"bar": "missed, with an error in a change of 0.63 eV, where 0.5 was allowed and predicting no change gives 1.03", "least_change_taken_as_resolved": "0.65 eV"}}, "failed": {"barrier for electrons": "an error in a change of 1.63 eV, against a bar of 0.50 and 1.60 for predicting no change"}}, "known_limit": "Against 12 measured cases on GaN and SiC, ten of this method's conduction edges were within about 0.8 eV, as often high as low. MgO's was about 3 eV too low, and that of an oxide of Al and Ti 1.5 eV too high. So a change in the barrier for electrons between insulators was no better than predicting none.", "caveats": ["By our own rule, a cell is partly crystallised if its cations' strongest Bragg peak is over half a perfect crystal's. Glassy ones have 0.15 to 0.4 of it, and some lie between.", "The hybrid's gaps of these glasses can miss those of real films by about 2 eV either way. Silica's is 9.9 eV against a measured 8.9 (Afanas'ev and Stesmans, 2000), and MgO's barriers on GaN are 2.3 eV for holes and 0.1 for electrons, against a measured 1.2 and 2.8 (Supardan and colleagues, 2019)."], "against_photoemission": "This very pair wasn't compared. In the check's TiO₂ on GaN, the insulator's conduction edge over the channel's valence edge is 0.53 eV above one group's measured value, and the barrier for holes is 0.34 eV above one group's measured value. This design may miss by another amount.", "quench_ps": 14.1, "partly_crystallised": false, "strongest_bragg_peak_of_the_cations": 0.216, "barriers_ev": {"electrons": 0.702, "holes": 1.067}, "r2scan_gap_at_one_k_point_ev": 2.374, "largest_force_left_ev_angstrom": 0.157, "structure_from_learned_potential": {"lattice_angstrom": [[9.567, 5.524, 0.0], [-9.567, 5.524, 0.0], [0.0, 0.0, 45.573]], "sites_fractional": [["Ga", 0.0016, 0.5017, 0.6135], ["Ga", 0.1681, 0.8334, 0.6154], ["Ga", 0.9985, 0.0029, 0.6162], ["Ga", 0.166, 0.3362, 0.6146], ["Ga", 0.3338, 0.6665, 0.6141], ["Ga", 0.3354, 0.1679, 0.6158], ["Ga", 0.5009, 0.5, 0.6131], ["Ga", 0.6674, 0.8377, 0.6191], ["Ga", 0.4981, 0.9976, 0.6182], ["Ga", 0.669, 0.34, 0.6161], ["Ga", 0.838, 0.6707, 0.6154], ["Ga", 0.8329, 0.169, 0.6152], ["N", 0.1688, 0.6685, 0.6003], ["N", 0.3351, 0.0001, 0.6021], ["N", 0.167, 0.1683, 0.6024], ["N", 0.3329, 0.5004, 0.6002], ["N", 0.5022, 0.8343, 0.6021], ["N", 0.5009, 0.3329, 0.6008], ["N", 0.6694, 0.6718, 0.603], ["N", 0.8311, 0.0004, 0.6019], ["N", 0.6635, 0.1677, 0.6034], ["N", 0.8357, 0.5035, 0.6006], ["N", 0.0036, 0.839, 0.6018], ["N", 0.9989, 0.333, 0.6004], ["Ga", 0.1671, 0.6671, 0.5582], ["Ga", 0.3341, 0.9998, 0.5593], ["Ga", 0.1667, 0.1666, 0.5591], ["Ga", 0.3329, 0.5001, 0.558], ["Ga", 0.5011, 0.834, 0.5593], ["Ga", 0.5002, 0.3327, 0.5585], ["Ga", 0.6676, 0.6686, 0.5594], ["Ga", 0.8325, 0.9994, 0.5592], ["Ga", 0.6657, 0.1665, 0.5597], ["Ga", 0.8334, 0.5003, 0.5584], ["Ga", 0.0008, 0.8343, 0.5589], ["Ga", 0.9998, 0.333, 0.5582], ["N", 0.0, 0.5, 0.5446], ["N", 0.1667, 0.8333, 0.5446], ["N", 0.0, 0.0, 0.5446], ["N", 0.1667, 0.3333, 0.5446], ["N", 0.3333, 0.6667, 0.5446], ["N", 0.3333, 0.1667, 0.5446], ["N", 0.5, 0.5, 0.5446], ["N", 0.6667, 0.8333, 0.5446], ["N", 0.5, 0.0, 0.5446], ["N", 0.6667, 0.3333, 0.5446], ["N", 0.8333, 0.6667, 0.5446], ["N", 0.8333, 0.1667, 0.5446], ["Ga", 0.0, 0.5, 0.5017], ["Ga", 0.1667, 0.8333, 0.5017], ["Ga", 0.0, 0.0, 0.5017], ["Ga", 0.1667, 0.3333, 0.5017], ["Ga", 0.3333, 0.6667, 0.5017], ["Ga", 0.3333, 0.1667, 0.5017], ["Ga", 0.5, 0.5, 0.5017], ["Ga", 0.6667, 0.8333, 0.5017], ["Ga", 0.5, 0.0, 0.5017], ["Ga", 0.6667, 0.3333, 0.5017], ["Ga", 0.8333, 0.6667, 0.5017], ["Ga", 0.8333, 0.1667, 0.5017], ["N", 0.1667, 0.6667, 0.4876], ["N", 0.3333, 1.0, 0.4876], ["N", 0.1667, 0.1667, 0.4876], ["N", 0.3333, 0.5, 0.4876], ["N", 0.5, 0.8333, 0.4876], ["N", 0.5, 0.3333, 0.4876], ["N", 0.6667, 0.6667, 0.4876], ["N", 0.8333, 1.0, 0.4876], ["N", 0.6667, 0.1667, 0.4876], ["N", 0.8333, 0.5, 0.4876], ["N", 0.0, 0.8333, 0.4876], ["N", 1.0, 0.3333, 0.4876], ["Ga", 0.1667, 0.6667, 0.4447], ["Ga", 0.3333, 1.0, 0.4447], ["Ga", 0.1667, 0.1667, 0.4447], ["Ga", 0.3333, 0.5, 0.4447], ["Ga", 0.5, 0.8333, 0.4447], ["Ga", 0.5, 0.3333, 0.4447], ["Ga", 0.6667, 0.6667, 0.4447], ["Ga", 0.8333, 1.0, 0.4447], ["Ga", 0.6667, 0.1667, 0.4447], ["Ga", 0.8333, 0.5, 0.4447], ["Ga", 0.0, 0.8333, 0.4447], ["Ga", 1.0, 0.3333, 0.4447], ["N", 0.0, 0.5, 0.4307], ["N", 0.1667, 0.8333, 0.4307], ["N", 0.0, 0.0, 0.4307], ["N", 0.1667, 0.3333, 0.4307], ["N", 0.3333, 0.6667, 0.4307], ["N", 0.3333, 0.1667, 0.4307], ["N", 0.5, 0.5, 0.4307], ["N", 0.6667, 0.8333, 0.4307], ["N", 0.5, 0.0, 0.4307], ["N", 0.6667, 0.3333, 0.4307], ["N", 0.8333, 0.6667, 0.4307], ["N", 0.8333, 0.1667, 0.4307], ["Ga", 0.0, 0.5, 0.3877], ["Ga", 0.1667, 0.8333, 0.3877], ["Ga", 0.0, 0.0, 0.3877], ["Ga", 0.1667, 0.3333, 0.3877], ["Ga", 0.3333, 0.6667, 0.3877], ["Ga", 0.3333, 0.1667, 0.3877], ["Ga", 0.5, 0.5, 0.3877], ["Ga", 0.6667, 0.8333, 0.3877], ["Ga", 0.5, 0.0, 0.3877], ["Ga", 0.6667, 0.3333, 0.3877], ["Ga", 0.8333, 0.6667, 0.3877], ["Ga", 0.8333, 0.1667, 0.3877], ["N", 0.1667, 0.6667, 0.3737], ["N", 0.3333, 1.0, 0.3737], ["N", 0.1667, 0.1667, 0.3737], ["N", 0.3333, 0.5, 0.3737], ["N", 0.5, 0.8333, 0.3737], ["N", 0.5, 0.3333, 0.3737], ["N", 0.6667, 0.6667, 0.3737], ["N", 0.8333, 1.0, 0.3737], ["N", 0.6667, 0.1667, 0.3737], ["N", 0.8333, 0.5, 0.3737], ["N", 0.0, 0.8333, 0.3737], ["N", 1.0, 0.3333, 0.3737], ["H", 0.3333, 1.0, 0.3513], ["H", 0.1667, 0.1667, 0.3513], ["H", 0.3333, 0.5, 0.3513], ["H", 0.5, 0.8333, 0.3513], ["H", 0.6667, 0.6667, 0.3513], ["H", 0.6667, 0.1667, 0.3513], ["H", 0.8333, 0.5, 0.3513], ["H", 0.0, 0.8333, 0.3513], ["H", 1.0, 0.3333, 0.3513], ["Ga", 0.999, 0.4978, 0.9991], ["Ga", 0.1584, 0.8298, 0.001], ["Ga", 0.9959, 0.9968, 0.0022], ["Ga", 0.1622, 0.3314, 0.0005], ["Ga", 0.3273, 0.6695, 0.9995], ["Ga", 0.3272, 0.1651, 0.0002], ["Ga", 0.497, 0.4996, 0.9983], ["Ga", 0.6582, 0.8306, 0.0], ["Ga", 0.4974, 0.001, 0.0028], ["Ga", 0.6581, 0.3294, 0.9984], ["Ga", 0.8255, 0.664, 0.998], ["Ga", 0.8301, 0.1671, 0.0023], ["N", 0.1613, 0.6644, 0.0147], ["N", 0.3265, 0.9978, 0.0143], ["N", 0.1628, 0.1658, 0.0147], ["N", 0.3303, 0.5015, 0.0122], ["N", 0.4942, 0.8323, 0.0149], ["N", 0.494, 0.3329, 0.0139], ["N", 0.6614, 0.6653, 0.0137], ["N", 0.8275, 0.9967, 0.014], ["N", 0.6637, 0.169, 0.015], ["N", 0.8287, 0.4972, 0.0115], ["N", 0.9906, 0.8274, 0.0144], ["N", 0.9995, 0.3338, 0.0154], ["Ga", 0.1662, 0.6659, 0.057], ["Ga", 0.3321, 0.9997, 0.0572], ["Ga", 0.1668, 0.167, 0.0573], ["Ga", 0.3335, 0.5005, 0.0561], ["Ga", 0.4993, 0.8327, 0.0573], ["Ga", 0.4996, 0.3337, 0.0566], ["Ga", 0.6662, 0.6663, 0.0565], ["Ga", 0.8323, 0.9993, 0.0571], ["Ga", 0.6666, 0.1679, 0.0574], ["Ga", 0.8329, 0.4996, 0.0557], ["Ga", 0.9983, 0.8317, 0.0571], ["Ga", 0.0007, 0.3342, 0.0574], ["N", 0.0, 0.5, 0.071], ["N", 0.1667, 0.8333, 0.071], ["N", 0.0, 0.0, 0.071], ["N", 0.1667, 0.3333, 0.071], ["N", 0.3333, 0.6667, 0.071], ["N", 0.3333, 0.1667, 0.071], ["N", 0.5, 0.5, 0.071], ["N", 0.6667, 0.8333, 0.071], ["N", 0.5, 0.0, 0.071], ["N", 0.6667, 0.3333, 0.071], ["N", 0.8333, 0.6667, 0.071], ["N", 0.8333, 0.1667, 0.071], ["Ga", 0.0, 0.5, 0.114], ["Ga", 0.1667, 0.8333, 0.114], ["Ga", 0.0, 0.0, 0.114], ["Ga", 0.1667, 0.3333, 0.114], ["Ga", 0.3333, 0.6667, 0.114], ["Ga", 0.3333, 0.1667, 0.114], ["Ga", 0.5, 0.5, 0.114], ["Ga", 0.6667, 0.8333, 0.114], ["Ga", 0.5, 0.0, 0.114], ["Ga", 0.6667, 0.3333, 0.114], ["Ga", 0.8333, 0.6667, 0.114], ["Ga", 0.8333, 0.1667, 0.114], ["N", 0.1667, 0.6667, 0.128], ["N", 0.3333, 1.0, 0.128], ["N", 0.1667, 0.1667, 0.128], ["N", 0.3333, 0.5, 0.128], ["N", 0.5, 0.8333, 0.128], ["N", 0.5, 0.3333, 0.128], ["N", 0.6667, 0.6667, 0.128], ["N", 0.8333, 1.0, 0.128], ["N", 0.6667, 0.1667, 0.128], ["N", 0.8333, 0.5, 0.128], ["N", 0.0, 0.8333, 0.128], ["N", 1.0, 0.3333, 0.128], ["Ga", 0.1667, 0.6667, 0.171], ["Ga", 0.3333, 1.0, 0.171], ["Ga", 0.1667, 0.1667, 0.171], ["Ga", 0.3333, 0.5, 0.171], ["Ga", 0.5, 0.8333, 0.171], ["Ga", 0.5, 0.3333, 0.171], ["Ga", 0.6667, 0.6667, 0.171], ["Ga", 0.8333, 1.0, 0.171], ["Ga", 0.6667, 0.1667, 0.171], ["Ga", 0.8333, 0.5, 0.171], ["Ga", 0.0, 0.8333, 0.171], ["Ga", 1.0, 0.3333, 0.171], ["N", 0.0, 0.5, 0.185], ["N", 0.1667, 0.8333, 0.185], ["N", 0.0, 0.0, 0.185], ["N", 0.1667, 0.3333, 0.185], ["N", 0.3333, 0.6667, 0.185], ["N", 0.3333, 0.1667, 0.185], ["N", 0.5, 0.5, 0.185], ["N", 0.6667, 0.8333, 0.185], ["N", 0.5, 0.0, 0.185], ["N", 0.6667, 0.3333, 0.185], ["N", 0.8333, 0.6667, 0.185], ["N", 0.8333, 0.1667, 0.185], ["Ga", 0.0, 0.5, 0.228], ["Ga", 0.1667, 0.8333, 0.228], ["Ga", 0.0, 0.0, 0.228], ["Ga", 0.1667, 0.3333, 0.228], ["Ga", 0.3333, 0.6667, 0.228], ["Ga", 0.3333, 0.1667, 0.228], ["Ga", 0.5, 0.5, 0.228], ["Ga", 0.6667, 0.8333, 0.228], ["Ga", 0.5, 0.0, 0.228], ["Ga", 0.6667, 0.3333, 0.228], ["Ga", 0.8333, 0.6667, 0.228], ["Ga", 0.8333, 0.1667, 0.228], ["N", 0.1667, 0.6667, 0.242], ["N", 0.3333, 1.0, 0.242], ["N", 0.1667, 0.1667, 0.242], ["N", 0.3333, 0.5, 0.242], ["N", 0.5, 0.8333, 0.242], ["N", 0.5, 0.3333, 0.242], ["N", 0.6667, 0.6667, 0.242], ["N", 0.8333, 1.0, 0.242], ["N", 0.6667, 0.1667, 0.242], ["N", 0.8333, 0.5, 0.242], ["N", 0.0, 0.8333, 0.242], ["N", 1.0, 0.3333, 0.242], ["H", 0.3333, 1.0, 0.2644], ["H", 0.1667, 0.1667, 0.2644], ["H", 0.3333, 0.5, 0.2644], ["H", 0.5, 0.8333, 0.2644], ["H", 0.6667, 0.6667, 0.2644], ["H", 0.6667, 0.1667, 0.2644], ["H", 0.8333, 0.5, 0.2644], ["H", 0.0, 0.8333, 0.2644], ["H", 1.0, 0.3333, 0.2644], ["Ti", 0.6555, 0.7118, 0.7142], ["Ti", 0.3779, 0.8616, 0.7977], ["Ti", 0.0311, 0.3915, 0.8749], ["O", 0.6593, 0.997, 0.9138], ["O", 0.6926, 0.1424, 0.8674], ["Ti", 0.8534, 0.0208, 0.6809], ["Ti", 0.1926, 0.9921, 0.8214], ["O", 0.4707, 0.4257, 0.9], ["Ti", 0.8048, 0.5275, 0.6785], ["O", 0.5354, 0.186, 0.9046], ["O", 0.8476, 0.378, 0.6996], ["O", 0.9577, 0.2127, 0.8615], ["O", 0.3294, 0.3381, 0.7021], ["O", 0.2331, 0.6971, 0.8101], ["Ti", 0.3261, 0.3233, 0.7985], ["O", 0.0296, 0.486, 0.9593], ["O", 0.8311, 0.8815, 0.7074], ["O", 0.331, 0.6591, 0.6554], ["O", 0.5384, 0.241, 0.7131], ["O", 0.6264, 0.6728, 0.7508], ["O", 0.3283, 0.6973, 0.9586], ["Ti", 0.9863, 0.5124, 0.7303], ["O", 0.9647, 0.1218, 0.9198], ["O", 0.8473, 0.6603, 0.8554], ["O", 0.4878, 0.8424, 0.8341], ["O", 0.7895, 0.0833, 0.7789], ["O", 0.337, 0.1544, 0.6555], ["O", 0.3151, 0.1514, 0.9589], ["O", 0.1307, 0.409, 0.9074], ["O", 0.5629, 0.6247, 0.848], ["O", 0.7448, 0.8512, 0.8247], ["Ti", 0.005, 0.3301, 0.6783], ["Ti", 0.5096, 0.4372, 0.8624], ["O", 0.9454, 0.6354, 0.753], ["Ti", 0.0795, 0.692, 0.7809], ["O", 0.9744, 0.5318, 0.8063], ["Ti", 0.9198, 0.6174, 0.8914], ["Ti", 0.5665, 0.7575, 0.8167], ["O", 0.3709, 0.3283, 0.8374], ["Ti", 0.7069, 0.2933, 0.8856], ["O", 0.2738, 0.8321, 0.764], ["Ti", 0.801, 0.4803, 0.8271], ["O", 0.1862, 0.1343, 0.7975], ["O", 0.8548, 0.1792, 0.6555], ["O", 0.5703, 0.0893, 0.7544], ["Ca", 0.0408, 0.8749, 0.6893], ["O", 0.5685, 0.85, 0.72], ["Ca", 0.4606, 0.9539, 0.876], ["O", 0.5022, 0.5013, 0.9574], ["O", 0.9012, 0.4603, 0.8658], ["O", 0.1219, 0.4899, 0.704], ["Ca", 0.3503, 0.5215, 0.9252], ["O", 0.2509, 0.9476, 0.8595], ["O", 0.2027, 0.1143, 0.9064], ["Ca", 0.3588, 0.0884, 0.7571], ["Ca", 0.8252, 0.8665, 0.9313], ["Ca", 0.6695, 0.494, 0.7572], ["O", 0.7381, 0.2906, 0.8132], ["Ti", 0.3464, 0.4703, 0.6766], ["O", 0.6877, 0.3892, 0.6551], ["Ti", 0.4693, 0.1439, 0.9422], ["O", 0.9895, 0.1866, 0.6994], ["O", 0.7699, 0.4773, 0.9118], ["O", 0.0781, 0.8396, 0.8014], ["O", 0.8628, 0.6793, 0.6555], ["O", 0.4453, 0.3226, 0.7737], ["Ca", 0.3503, 0.6597, 0.7416], ["Ti", 0.1515, 0.4954, 0.8082], ["Ti", 0.7465, 0.7494, 0.8643], ["O", 0.6392, 0.3793, 0.8578], ["O", 0.1558, 0.3099, 0.9587], ["Ti", 0.9852, 0.3237, 0.9402], ["O", 0.1619, 0.8042, 0.6555], ["Ti", 0.125, 0.9661, 0.8819], ["O", 0.6933, 0.6696, 0.9026], ["O", 0.7089, 0.5713, 0.7062], ["O", 0.0158, 0.9925, 0.9618], ["Ti", 0.2047, 0.7399, 0.9356], ["O", 0.3419, 0.9059, 0.9211], ["O", 0.0636, 0.0052, 0.8481], ["O", 0.985, 0.8126, 0.9007], ["O", 0.3688, 0.0192, 0.8071], ["O", 0.2408, 0.0504, 0.7134], ["O", 0.1241, 0.7919, 0.9617], ["O", 0.4856, 0.9587, 0.6583], ["O", 0.0857, 0.6398, 0.904], ["Ti", 0.3659, 0.197, 0.6934], ["O", 0.8619, 0.2882, 0.9071], ["Ti", 0.8397, 0.27, 0.7869], ["O", 0.6332, 0.8268, 0.9599], ["Ti", 0.6954, 0.2324, 0.7212], ["O", 0.0124, 0.3084, 0.8005], ["O", 0.8098, 0.9267, 0.8791], ["Ti", 0.5149, 0.8626, 0.9363], ["O", 0.0166, 0.5003, 0.6537], ["O", 0.7847, 0.652, 0.9575], ["O", 0.3055, 0.4849, 0.7933], ["O", 0.5172, 0.8236, 0.7796], ["O", 0.607, 0.3095, 0.9585], ["Ca", 0.9449, 0.0824, 0.8202], ["Ti", 0.649, 0.5299, 0.9325], ["O", 0.4467, 0.7428, 0.9072], ["Ti", 0.1247, 0.1419, 0.9393], ["O", 0.9723, 0.9964, 0.6568], ["Ti", 0.4755, 0.8204, 0.6802], ["O", 0.4706, 0.4776, 0.6524], ["O", 0.1647, 0.36, 0.6555], ["O", 0.3108, 0.7705, 0.7018], ["O", 0.7355, 0.0974, 0.7148], ["O", 0.8534, 0.1978, 0.9633], ["O", 0.5096, 0.0213, 0.9624], ["O", 0.666, 0.8633, 0.6603], ["O", 0.0071, 0.646, 0.7002], ["O", 0.1659, 0.4815, 0.8467], ["Ti", 0.6468, 0.9837, 0.7504], ["O", 0.1181, 0.5499, 0.7598], ["Ti", 0.1609, 0.6631, 0.6766], ["Ti", 0.818, 0.095, 0.8909], ["O", 0.463, 0.6256, 0.6993], ["O", 0.7168, 0.5356, 0.8045], ["O", 0.8162, 0.3553, 0.7525]]}, "structure_after_r2scan": {"lattice_angstrom": [[9.567, 5.524, 0.0], [-9.567, 5.524, 0.0], [0.0, 0.0, 45.573]], "sites_fractional": [["Ga", 0.003, 0.5018, 0.6137], ["Ga", 0.1698, 0.8337, 0.6153], ["Ga", 0.0008, 0.003, 0.6158], ["Ga", 0.1679, 0.3367, 0.6146], ["Ga", 0.3358, 0.6668, 0.614], ["Ga", 0.3362, 0.1673, 0.6163], ["Ga", 0.5018, 0.4995, 0.6131], ["Ga", 0.6693, 0.8381, 0.6188], ["Ga", 0.4997, 0.9976, 0.6182], ["Ga", 0.6705, 0.3399, 0.6163], ["Ga", 0.8395, 0.6709, 0.6152], ["Ga", 0.8349, 0.1694, 0.6152], ["N", 0.1704, 0.6686, 0.6005], ["N", 0.3367, 0.0005, 0.6022], ["N", 0.169, 0.169, 0.6025], ["N", 0.3345, 0.5007, 0.6003], ["N", 0.5038, 0.8347, 0.602], ["N", 0.502, 0.3323, 0.6011], ["N", 0.6705, 0.6716, 0.603], ["N", 0.8333, 0.001, 0.6019], ["N", 0.6654, 0.1679, 0.6035], ["N", 0.8369, 0.5036, 0.6006], ["N", 0.0053, 0.839, 0.6017], ["N", 0.001, 0.3338, 0.6005], ["Ga", 0.1672, 0.6671, 0.5582], ["Ga", 0.3343, 0.0, 0.5593], ["Ga", 0.1671, 0.1669, 0.5592], ["Ga", 0.333, 0.5001, 0.558], ["Ga", 0.5013, 0.8341, 0.5593], ["Ga", 0.5002, 0.3325, 0.5586], ["Ga", 0.6677, 0.6686, 0.5594], ["Ga", 0.8328, 0.9996, 0.5591], ["Ga", 0.6658, 0.1666, 0.5597], ["Ga", 0.8335, 0.5003, 0.5584], ["Ga", 0.001, 0.8343, 0.5589], ["Ga", 0.0001, 0.3332, 0.5582], ["N", 0.0, 0.5, 0.5446], ["N", 0.1667, 0.8333, 0.5446], ["N", 0.0, 0.0, 0.5446], ["N", 0.1667, 0.3333, 0.5446], ["N", 0.3333, 0.6667, 0.5446], ["N", 0.3333, 0.1667, 0.5446], ["N", 0.5, 0.5, 0.5446], ["N", 0.6667, 0.8333, 0.5446], ["N", 0.5, 0.0, 0.5446], ["N", 0.6667, 0.3333, 0.5446], ["N", 0.8333, 0.6667, 0.5446], ["N", 0.8333, 0.1667, 0.5446], ["Ga", 0.0, 0.5, 0.5017], ["Ga", 0.1667, 0.8333, 0.5017], ["Ga", 0.0, 0.0, 0.5017], ["Ga", 0.1667, 0.3333, 0.5017], ["Ga", 0.3333, 0.6667, 0.5017], ["Ga", 0.3333, 0.1667, 0.5017], ["Ga", 0.5, 0.5, 0.5017], ["Ga", 0.6667, 0.8333, 0.5017], ["Ga", 0.5, 0.0, 0.5017], ["Ga", 0.6667, 0.3333, 0.5017], ["Ga", 0.8333, 0.6667, 0.5017], ["Ga", 0.8333, 0.1667, 0.5017], ["N", 0.1667, 0.6667, 0.4876], ["N", 0.3333, 1.0, 0.4876], ["N", 0.1667, 0.1667, 0.4876], ["N", 0.3333, 0.5, 0.4876], ["N", 0.5, 0.8333, 0.4876], ["N", 0.5, 0.3333, 0.4876], ["N", 0.6667, 0.6667, 0.4876], ["N", 0.8333, 1.0, 0.4876], ["N", 0.6667, 0.1667, 0.4876], ["N", 0.8333, 0.5, 0.4876], ["N", 0.0, 0.8333, 0.4876], ["N", 1.0, 0.3333, 0.4876], ["Ga", 0.1667, 0.6667, 0.4447], ["Ga", 0.3333, 1.0, 0.4447], ["Ga", 0.1667, 0.1667, 0.4447], ["Ga", 0.3333, 0.5, 0.4447], ["Ga", 0.5, 0.8333, 0.4447], ["Ga", 0.5, 0.3333, 0.4447], ["Ga", 0.6667, 0.6667, 0.4447], ["Ga", 0.8333, 1.0, 0.4447], ["Ga", 0.6667, 0.1667, 0.4447], ["Ga", 0.8333, 0.5, 0.4447], ["Ga", 0.0, 0.8333, 0.4447], ["Ga", 1.0, 0.3333, 0.4447], ["N", 0.0, 0.5, 0.4307], ["N", 0.1667, 0.8333, 0.4307], ["N", 0.0, 0.0, 0.4307], ["N", 0.1667, 0.3333, 0.4307], ["N", 0.3333, 0.6667, 0.4307], ["N", 0.3333, 0.1667, 0.4307], ["N", 0.5, 0.5, 0.4307], ["N", 0.6667, 0.8333, 0.4307], ["N", 0.5, 0.0, 0.4307], ["N", 0.6667, 0.3333, 0.4307], ["N", 0.8333, 0.6667, 0.4307], ["N", 0.8333, 0.1667, 0.4307], ["Ga", 0.0, 0.5, 0.3877], ["Ga", 0.1667, 0.8333, 0.3877], ["Ga", 0.0, 0.0, 0.3877], ["Ga", 0.1667, 0.3333, 0.3877], ["Ga", 0.3333, 0.6667, 0.3877], ["Ga", 0.3333, 0.1667, 0.3877], ["Ga", 0.5, 0.5, 0.3877], ["Ga", 0.6667, 0.8333, 0.3877], ["Ga", 0.5, 0.0, 0.3877], ["Ga", 0.6667, 0.3333, 0.3877], ["Ga", 0.8333, 0.6667, 0.3877], ["Ga", 0.8333, 0.1667, 0.3877], ["N", 0.1667, 0.6667, 0.3737], ["N", 0.3333, 1.0, 0.3737], ["N", 0.1667, 0.1667, 0.3737], ["N", 0.3333, 0.5, 0.3737], ["N", 0.5, 0.8333, 0.3737], ["N", 0.5, 0.3333, 0.3737], ["N", 0.6667, 0.6667, 0.3737], ["N", 0.8333, 1.0, 0.3737], ["N", 0.6667, 0.1667, 0.3737], ["N", 0.8333, 0.5, 0.3737], ["N", 0.0, 0.8333, 0.3737], ["N", 1.0, 0.3333, 0.3737], ["H", 0.3333, 1.0, 0.3513], ["H", 0.1667, 0.1667, 0.3513], ["H", 0.3333, 0.5, 0.3513], ["H", 0.5, 0.8333, 0.3513], ["H", 0.6667, 0.6667, 0.3513], ["H", 0.6667, 0.1667, 0.3513], ["H", 0.8333, 0.5, 0.3513], ["H", 0.0, 0.8333, 0.3513], ["H", 1.0, 0.3333, 0.3513], ["Ga", 0.0039, 0.4985, 0.9987], ["Ga", 0.1634, 0.83, 0.0001], ["Ga", 0.9963, 0.9942, 0.0013], ["Ga", 0.1636, 0.3296, 0.0007], ["Ga", 0.3316, 0.6663, 0.9991], ["Ga", 0.3298, 0.1642, 0.0002], ["Ga", 0.4988, 0.4981, 0.0006], ["Ga", 0.6626, 0.8335, 0.0003], ["Ga", 0.497, 0.9988, 0.0013], ["Ga", 0.6627, 0.3302, 0.0006], ["Ga", 0.8263, 0.6632, 0.9975], ["Ga", 0.8327, 0.1678, 0.0018], ["N", 0.1661, 0.6648, 0.0142], ["N", 0.3288, 0.9976, 0.0143], ["N", 0.164, 0.1634, 0.0143], ["N", 0.3309, 0.4984, 0.0132], ["N", 0.4956, 0.8322, 0.0145], ["N", 0.4968, 0.3305, 0.0148], ["N", 0.6646, 0.6666, 0.0141], ["N", 0.832, 0.9995, 0.0142], ["N", 0.6642, 0.166, 0.0147], ["N", 0.8333, 0.4984, 0.0117], ["N", 0.994, 0.8258, 0.0135], ["N", 0.0021, 0.3345, 0.0152], ["Ga", 0.1668, 0.6663, 0.0567], ["Ga", 0.3325, 0.9996, 0.057], ["Ga", 0.1667, 0.1665, 0.0571], ["Ga", 0.333, 0.5002, 0.0565], ["Ga", 0.4991, 0.8329, 0.057], ["Ga", 0.4994, 0.3329, 0.0572], ["Ga", 0.667, 0.6669, 0.0567], ["Ga", 0.8331, 0.9999, 0.0571], ["Ga", 0.6662, 0.1667, 0.0573], ["Ga", 0.834, 0.5004, 0.0559], ["Ga", 0.9989, 0.8315, 0.0566], ["Ga", 0.0008, 0.3343, 0.0573], ["N", 0.0, 0.5, 0.071], ["N", 0.1667, 0.8333, 0.071], ["N", 0.0, 0.0, 0.071], ["N", 0.1667, 0.3333, 0.071], ["N", 0.3333, 0.6667, 0.071], ["N", 0.3333, 0.1667, 0.071], ["N", 0.5, 0.5, 0.071], ["N", 0.6667, 0.8333, 0.071], ["N", 0.5, 0.0, 0.071], ["N", 0.6667, 0.3333, 0.071], ["N", 0.8333, 0.6667, 0.071], ["N", 0.8333, 0.1667, 0.071], ["Ga", 0.0, 0.5, 0.114], ["Ga", 0.1667, 0.8333, 0.114], ["Ga", 0.0, 0.0, 0.114], ["Ga", 0.1667, 0.3333, 0.114], ["Ga", 0.3333, 0.6667, 0.114], ["Ga", 0.3333, 0.1667, 0.114], ["Ga", 0.5, 0.5, 0.114], ["Ga", 0.6667, 0.8333, 0.114], ["Ga", 0.5, 0.0, 0.114], ["Ga", 0.6667, 0.3333, 0.114], ["Ga", 0.8333, 0.6667, 0.114], ["Ga", 0.8333, 0.1667, 0.114], ["N", 0.1667, 0.6667, 0.128], ["N", 0.3333, 1.0, 0.128], ["N", 0.1667, 0.1667, 0.128], ["N", 0.3333, 0.5, 0.128], ["N", 0.5, 0.8333, 0.128], ["N", 0.5, 0.3333, 0.128], ["N", 0.6667, 0.6667, 0.128], ["N", 0.8333, 1.0, 0.128], ["N", 0.6667, 0.1667, 0.128], ["N", 0.8333, 0.5, 0.128], ["N", 0.0, 0.8333, 0.128], ["N", 1.0, 0.3333, 0.128], ["Ga", 0.1667, 0.6667, 0.171], ["Ga", 0.3333, 1.0, 0.171], ["Ga", 0.1667, 0.1667, 0.171], ["Ga", 0.3333, 0.5, 0.171], ["Ga", 0.5, 0.8333, 0.171], ["Ga", 0.5, 0.3333, 0.171], ["Ga", 0.6667, 0.6667, 0.171], ["Ga", 0.8333, 1.0, 0.171], ["Ga", 0.6667, 0.1667, 0.171], ["Ga", 0.8333, 0.5, 0.171], ["Ga", 0.0, 0.8333, 0.171], ["Ga", 1.0, 0.3333, 0.171], ["N", 0.0, 0.5, 0.185], ["N", 0.1667, 0.8333, 0.185], ["N", 0.0, 0.0, 0.185], ["N", 0.1667, 0.3333, 0.185], ["N", 0.3333, 0.6667, 0.185], ["N", 0.3333, 0.1667, 0.185], ["N", 0.5, 0.5, 0.185], ["N", 0.6667, 0.8333, 0.185], ["N", 0.5, 0.0, 0.185], ["N", 0.6667, 0.3333, 0.185], ["N", 0.8333, 0.6667, 0.185], ["N", 0.8333, 0.1667, 0.185], ["Ga", 0.0, 0.5, 0.228], ["Ga", 0.1667, 0.8333, 0.228], ["Ga", 0.0, 0.0, 0.228], ["Ga", 0.1667, 0.3333, 0.228], ["Ga", 0.3333, 0.6667, 0.228], ["Ga", 0.3333, 0.1667, 0.228], ["Ga", 0.5, 0.5, 0.228], ["Ga", 0.6667, 0.8333, 0.228], ["Ga", 0.5, 0.0, 0.228], ["Ga", 0.6667, 0.3333, 0.228], ["Ga", 0.8333, 0.6667, 0.228], ["Ga", 0.8333, 0.1667, 0.228], ["N", 0.1667, 0.6667, 0.242], ["N", 0.3333, 1.0, 0.242], ["N", 0.1667, 0.1667, 0.242], ["N", 0.3333, 0.5, 0.242], ["N", 0.5, 0.8333, 0.242], ["N", 0.5, 0.3333, 0.242], ["N", 0.6667, 0.6667, 0.242], ["N", 0.8333, 1.0, 0.242], ["N", 0.6667, 0.1667, 0.242], ["N", 0.8333, 0.5, 0.242], ["N", 0.0, 0.8333, 0.242], ["N", 1.0, 0.3333, 0.242], ["H", 0.3333, 1.0, 0.2644], ["H", 0.1667, 0.1667, 0.2644], ["H", 0.3333, 0.5, 0.2644], ["H", 0.5, 0.8333, 0.2644], ["H", 0.6667, 0.6667, 0.2644], ["H", 0.6667, 0.1667, 0.2644], ["H", 0.8333, 0.5, 0.2644], ["H", 0.0, 0.8333, 0.2644], ["H", 1.0, 0.3333, 0.2644], ["Ti", 0.6651, 0.7127, 0.7131], ["Ti", 0.4025, 0.873, 0.7981], ["Ti", 0.0368, 0.3909, 0.8734], ["O", 0.6491, 0.9856, 0.9105], ["O", 0.7003, 0.1516, 0.8664], ["Ti", 0.86, 0.0221, 0.6799], ["Ti", 0.2142, 0.0034, 0.8225], ["O", 0.5129, 0.4433, 0.905], ["Ti", 0.815, 0.5287, 0.6778], ["O", 0.539, 0.1856, 0.9051], ["O", 0.8588, 0.3823, 0.6994], ["O", 0.9648, 0.2118, 0.8614], ["O", 0.3341, 0.3393, 0.7026], ["O", 0.2623, 0.7075, 0.8091], ["Ti", 0.3634, 0.3538, 0.803], ["O", 0.0458, 0.5001, 0.9586], ["O", 0.8386, 0.8841, 0.7069], ["O", 0.336, 0.6593, 0.6552], ["O", 0.541, 0.2366, 0.714], ["O", 0.6338, 0.6744, 0.7497], ["O", 0.3385, 0.6754, 0.958], ["Ti", 0.0019, 0.5232, 0.7303], ["O", 0.9597, 0.129, 0.9209], ["O", 0.9103, 0.6831, 0.8501], ["O", 0.5263, 0.8786, 0.8337], ["O", 0.8103, 0.0755, 0.7757], ["O", 0.3326, 0.1495, 0.6561], ["O", 0.3239, 0.1561, 0.959], ["O", 0.1377, 0.4212, 0.9072], ["O", 0.6228, 0.6776, 0.8438], ["O", 0.7976, 0.8981, 0.821], ["Ti", 0.0095, 0.3314, 0.6784], ["Ti", 0.5729, 0.503, 0.8672], ["O", 0.9706, 0.654, 0.7525], ["Ti", 0.1083, 0.7142, 0.7794], ["O", 0.0057, 0.5628, 0.8064], ["Ti", 0.9112, 0.6213, 0.8895], ["Ti", 0.6142, 0.801, 0.8164], ["O", 0.4313, 0.4082, 0.8402], ["Ti", 0.7179, 0.3062, 0.8848], ["O", 0.3049, 0.8525, 0.7637], ["Ti", 0.832, 0.5033, 0.8255], ["O", 0.2193, 0.1652, 0.8074], ["O", 0.8605, 0.1801, 0.6553], ["O", 0.6146, 0.1209, 0.7585], ["Ca", 0.0506, 0.8786, 0.6895], ["O", 0.5789, 0.8528, 0.7197], ["Ca", 0.4729, 0.974, 0.8751], ["O", 0.5013, 0.4856, 0.9606], ["O", 0.9062, 0.4554, 0.8656], ["O", 0.1291, 0.4906, 0.7036], ["Ca", 0.3525, 0.4935, 0.9274], ["O", 0.2659, 0.9695, 0.8612], ["O", 0.1975, 0.1241, 0.9063], ["Ca", 0.3872, 0.1041, 0.7576], ["Ca", 0.8026, 0.8352, 0.9274], ["Ca", 0.687, 0.5052, 0.7578], ["O", 0.7569, 0.3076, 0.812], ["Ti", 0.35, 0.4703, 0.6768], ["O", 0.6933, 0.3877, 0.6554], ["Ti", 0.4789, 0.1546, 0.9429], ["O", 0.9929, 0.1867, 0.6994], ["O", 0.7749, 0.4663, 0.9126], ["O", 0.1074, 0.866, 0.7981], ["O", 0.8686, 0.6804, 0.6551], ["O", 0.469, 0.336, 0.7765], ["Ca", 0.3724, 0.6616, 0.7426], ["Ti", 0.1557, 0.499, 0.8049], ["Ti", 0.8229, 0.8003, 0.8559], ["O", 0.6657, 0.4089, 0.8581], ["O", 0.1517, 0.3058, 0.959], ["Ti", 0.9878, 0.3282, 0.9391], ["O", 0.17, 0.8075, 0.6555], ["Ti", 0.1271, 0.9734, 0.8821], ["O", 0.7429, 0.6609, 0.8884], ["O", 0.7209, 0.5727, 0.706], ["O", 0.0029, 0.9811, 0.9608], ["Ti", 0.1961, 0.7052, 0.9362], ["O", 0.3513, 0.834, 0.9154], ["O", 0.0442, 0.9765, 0.8476], ["O", 0.9927, 0.8242, 0.9006], ["O", 0.3864, 0.0287, 0.8086], ["O", 0.2497, 0.0549, 0.715], ["O", 0.1582, 0.8061, 0.9602], ["O", 0.4906, 0.9593, 0.6582], ["O", 0.0702, 0.6395, 0.9055], ["Ti", 0.3698, 0.1976, 0.6937], ["O", 0.8651, 0.2865, 0.9064], ["Ti", 0.8242, 0.2564, 0.7835], ["O", 0.6508, 0.8473, 0.9611], ["Ti", 0.7063, 0.2417, 0.7207], ["O", 0.0059, 0.3197, 0.7954], ["O", 0.8201, 0.9316, 0.8797], ["Ti", 0.5147, 0.831, 0.9333], ["O", 0.0189, 0.5027, 0.6538], ["O", 0.7826, 0.6429, 0.9569], ["O", 0.3054, 0.4786, 0.7906], ["O", 0.5405, 0.8355, 0.7792], ["O", 0.6219, 0.3227, 0.9595], ["Ca", 0.9861, 0.1177, 0.8175], ["Ti", 0.6437, 0.4875, 0.9378], ["O", 0.5188, 0.7055, 0.9119], ["Ti", 0.1083, 0.1348, 0.9392], ["O", 0.9797, 0.9978, 0.6566], ["Ti", 0.4823, 0.822, 0.6803], ["O", 0.4721, 0.4748, 0.6525], ["O", 0.169, 0.3617, 0.6555], ["O", 0.3188, 0.7694, 0.702], ["O", 0.7369, 0.1016, 0.7134], ["O", 0.8543, 0.2173, 0.9636], ["O", 0.4995, 0.0217, 0.9608], ["O", 0.6724, 0.8643, 0.66], ["O", 0.0173, 0.6502, 0.6997], ["O", 0.1636, 0.4726, 0.8434], ["Ti", 0.6658, 0.9907, 0.7494], ["O", 0.1398, 0.5669, 0.759], ["Ti", 0.1702, 0.6661, 0.676], ["Ti", 0.812, 0.0951, 0.8902], ["O", 0.4723, 0.6276, 0.6987], ["O", 0.7461, 0.56, 0.8037], ["O", 0.8312, 0.3717, 0.7517]]}, "definitions": "The barrier for holes is the channel's valence edge less the insulator's, and that for electrons is the insulator's conduction edge less the channel's. By our own rule, the glass's valence edge passes over one filled level for every 20 anions, which in oxides usually puts it 0.2 to 0.7 eV under the highest, and with nitrogen can put it further. Its conduction edge passes over up to as many empty levels that are spread over fewer than ten atoms.", "run_times": ["r²SCAN and HSE06 on the channel's crystal (4 atoms): 11 s on 16 vCPUs (Intel Xeon).", "melt, quench and vibrations of the glass with PET-MAD, 6 runs (112 atoms): 832 to 1,968 s each on 4 vCPUs (AMD EPYC, Intel Xeon).", "r²SCAN relaxation of the glass in the DFT code, 6 runs (112 atoms): 443 to 1,408 s each on 16 vCPUs (Intel Xeon).", "levels of the glass in the DFT code, once with HSE06 and twice with dielectric-dependent PBE0, 6 runs (112 atoms): 625 to 1,072 s each on 16 vCPUs (Intel Xeon).", "melt and quench of the insulator on the channel with PET-MAD, 10 runs (289 atoms): 631 to 1,719 s each on 16 vCPUs (AMD EPYC, Intel Xeon).", "r²SCAN relaxation of the stack in the DFT code, 10 runs (379 atoms): 411 to 1,084 s each on 16 vCPUs (Intel Xeon)."]}